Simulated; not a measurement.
{"formula": "Mn3Co", "space_group": "Immm", "property": "plasma frequency and Fermi velocity", "method": {"name": "r²SCAN", "program": "The DFT code and BoltzTraP2 26.3.1", "known_error": "In our tests on 28 metals, its plasma frequencies missed the measured ones by 13% in the median and were mostly too high, most of all in the magnets Fe and FeSn, at 1.7 and 2.6 times the measured."}, "notes": ["BoltzTraP2 interpolated the bands from 540 irreducible k-points. The sums over the Fermi surface are at 300 K, without spin–orbit coupling. The plasma frequency is Drude's, unscreened. All electrons are taken to have one mean free path λ, which isn't calculated. Correlations that make electrons heavier are left out.", "These are the figures of the magnetic order that is given, and can change much with that order.", "The remaining notes are on the crystal's structure and ground state.", "r²SCAN puts the magnetic metals Cr, Fe and Co too low in energy beside many of their compounds, so one that has been made can seem unstable, most of all where that element is among its competing phases.", "r²SCAN can give a metal moments that are too large, or that the real one lacks, and can choose the wrong order.", "r²SCAN's large moments on Mn made several metals' volumes over 5% too large in our tests."], "structure": {"cell": {"a": 3.101, "b": 4.113, "c": 8.11}, "sites": [["Mn", "2a", 0, 0, 0], ["Mn", "4j", 0.5, 0, 0.2534], ["Co", "2c", 0.5, 0.5, 0]], "relaxed_in": "r²SCAN", "starting_structure": "a calculated one from the Alexandria database"}, "values": {"plasma_frequency_eV": 3.11, "rms_fermi_velocity_1e5_m_per_s": 3.05, "resistivity_times_mean_free_path_1e-16_ohm_m2": 17.9, "lowest_plasma_frequency_eV": 2.69, "highest_plasma_frequency_eV": 3.56, "resistivity_times_mean_free_path_along_best_axis_1e-16_ohm_m2": 15.9, "resistivity_times_mean_free_path_along_worst_axis_1e-16_ohm_m2": 20.5}, "ground_state": {"method": "r²SCAN", "program": "dft", "energy_above_hull_meV_per_atom": 46, "magnetic_order": "antiferromagnetic"}, "notes_on_the_results": {"notes": ["The plasma frequency is 3.56 eV along a, 3.03 along c and 2.69 along b, with a root mean square of 3.11. On their own k-mesh, these sums have 0.51 states per eV and atom at the Fermi level.", "The resistivity times λ is 15.9 × 10⁻¹⁶ Ω m² along c, 17.9 along a and 20.5 along b, with a harmonic mean of 17.9.", "The remaining notes are on the crystal's structure and ground state.", "The crystal's relaxation began in space group Pmmn with 8 atoms in the primitive cell, and ended within 0.03 Å of the higher symmetry of space group Immm."]}, "run_times": {"this_property": ["r²SCAN single point with band energies, 3 runs (8 atoms, 792 k-points, spin-polarised): from 22 s (bands at 200 k-points) to 27 s (bands at 320 k-points) on 16 vCPUs (AMD EPYC), summing to 71 s.", "BoltzTraP2, band interpolation and Boltzmann transport, 2 runs (8 atoms, 10 bands): 5 s (200 irreducible k-points) and 5 s (540 irreducible k-points) on 4 vCPUs (AMD EPYC).", "Together these used 20 vCPU-minutes."]}}